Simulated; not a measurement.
{"formula": "CrPd2Cu2", "space_group": "C2/m", "property": "altermagnetism and spin splitting", "method": {"name": "r²SCAN", "program": "dft", "known_error": "Its classing of a given order agreed with a second analysis for all 137 antiferromagnets in our tests, so it is as sure as the calculated order and structure."}, "notes": ["These values belong to the calculated collinear order, which may well not be the real one, and another order would have others.", "The remaining notes are on the crystal's structure and ground state.", "r²SCAN puts the magnetic metals Cr, Fe and Co too low in energy beside many of their compounds, so one that has been made can seem unstable, most of all where that element is among its competing phases.", "r²SCAN can give a metal moments that are too large, or that the real one lacks, and can choose the wrong order."], "caution": "The crystal's structure or ground state is in some doubt; see the notes after the results.", "structure": {"cell": {"a": 8.373, "b": 3.793, "c": 5.952, "beta": 134.15}, "sites": [["Cr", "2a", 0, 0, 0], ["Pd", "4i", 0.409, 0, 0.2037], ["Cu", "4i", 0.1954, 0, 0.5944]], "relaxed_in": "r²SCAN", "starting_structure": "a calculated one from the Alexandria database"}, "values": {"is_altermagnet": false, "largest_spin_moment_within_a_sphere_μB": 3.35}, "ground_state": {"method": "r²SCAN", "program": "dft", "energy_above_hull_meV_per_atom": 41, "magnetic_order": "antiferromagnetic"}, "notes_on_the_results": {"notes": ["In the calculated order, spins are opposed in all of the Cr–Cr pairs at 3.79 Å and in half at 4.60 Å. The real crystal's pattern can be another.", "It isn't an altermagnet, since a translation takes one spin's atoms to the other's, which makes the two spins' bands the same at every k-point. None of the orders that were searched is one.", "The remaining notes are on the crystal's structure and ground state.", "A non-collinear magnetic order, of which none was calculated, is likely to be lower."]}}